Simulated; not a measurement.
{"formula": "CaHCl2", "space_group": "C2/m", "property": "band gap", "method": {"name": "HSE06, without phonons or spin–orbit coupling, but for the values that name the coupling", "program": "dft"}, "notes": ["HSE06's band edges were sought on its k-mesh, at points where the ground state's bands lie at or near their edges, and where its own levels pointed to a narrower gap. So a place that symmetry doesn't fix is usually taken from those bands, and is only rough.", "Coordinates of k are in the reciprocal axes of the conventional cell."], "caution": "The crystal's structure or ground state is in some doubt; see the notes after the results.", "structure": {"cell": {"a": 13.998, "b": 4.122, "c": 7.158, "beta": 117.95}, "sites": [["Ca", "4i", 0.2339, 0, 0.2367], ["H", "4i", 0.0018, 0, 0.9496], ["Cl", "4i", 0.1461, 0, 0.8019], ["Cl", "4i", 0.3655, 0, 0.6671]], "relaxed_in": "r²SCAN+rVV10", "starting_structure": "a calculated one from the Open Quantum Materials Database"}, "values": {"band_gap_eV": 7.14, "gap_type": "indirect", "valence_top_at": "near k = (0.19, 0, −0.28)", "conduction_bottom_at": "near k = (0, 0.44, 0.5)", "least_direct_gap_eV": 7.31, "least_direct_gap_at": "Γ", "band_gap_with_spin_orbit_eV": 7.13}, "ground_state": {"method": "r²SCAN+rVV10", "program": "dft", "energy_above_hull_meV_per_atom": 38, "band_gap_eV": 6.12, "magnetic_order": "none"}, "notes_on_the_results": {"notes": ["The gap with spin–orbit coupling is HSE06's, less the 0.01 eV that the coupling takes from the gap in r²SCAN on this structure.", "The remaining notes are on the crystal's structure and ground state.", "The crystal's relaxation began in space group P-1 with 8 atoms in the primitive cell, and ended within 0.03 Å of the higher symmetry of space group C2/m.", "The crystal's strongest bonds, judged by their lengths, formed layers before its relaxation, and now form a three-dimensional network."], "on_the_method": {"known_error": "In our tests on 19 halides to which it gave over 6 eV, HSE06 was 2 eV narrower than the measured gap on average."}}, "run_times": {"this_property": ["HSE06 single point with band energies (8 atoms, 36 k-points, bands at 8 k-points): 6 s on 16 vCPUs (AMD EPYC).", "r²SCAN single point, 2 runs (8 atoms): 4 s (48 k-points) and 7 s (225 k-points) on 4 vCPUs (AMD EPYC).", "r²SCAN single point with band energies, 2 runs (8 atoms, 48 k-points): 5 s (bands at 28 k-points) and 17 s (bands at 109 k-points) on 4 vCPUs.", "r²SCAN+SOC single point with band energies (8 atoms, 48 k-points, with a search for the band edges over many further k-points): 15 s on 16 vCPUs (AMD EPYC).", "Together these used 7.8 vCPU-minutes.", "Of these, the runs added for a study of the band edges with spin–orbit coupling (methods run: r²SCAN, r²SCAN+SOC) used 6.2 vCPU-minutes.", "A calculation may also rest on runs that weren't added for it."]}}